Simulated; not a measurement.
{"material": "amorphous SiO₂/largely crystalline HfO₂ with an oxide layer of 75% Ge and 25% Al", "family": "dipole layers between amorphous silica and largely crystalline hafnia", "design": {"dopant": "Ge", "codopant": "Al", "share": 25}, "added_cations_1e14_per_cm2": {"Al": 1.81, "Ge": 5.44}, "method": "Learned potentials made this structure. NEP89 quenched the two films, and PET-MAD relaxed them, and then, with every mass set to 25 u, melted the middle of the stack at 5000 K, held it at 3200 K for 4.5 ps, cooled it to 1400 K in 9 ps and then to 100 K, and relaxed it. r²SCAN at 500 eV (PAW, Γ point, dipole correction) then relaxed it for up to 12 steps, towards 0.12 eV/Å. Atoms tagged 0 stayed where the potentials put them, and those tagged 2 moved as one body. The undoped stacks' and crystalline oxides' values were calculated beforehand in the DFT code, with the same PAW files. A threshold shift is the vacuum step of a blank, which is the same stack with a layer of HfO₂, less this stack's.", "check_against_measurements": "This method missed its check: for six elements, differences between mean shifts were 0.32 V off, where 0.25 was allowed and predicting no change gives 0.44. That supports a large change's direction, and not its size. The other quantities are unchecked. Measured with Al alone, in other stacks: +40 mV for each 10¹⁴/cm² (Suarez-Segovia et al., IEEE Electron Device Letters), and +0.12 V for 0.56 nm of its oxide (Zheng et al., IEEE Transactions on Electron Devices, 2022). No measured shift was compared for Ge.", "limits": "There is no silicon channel, gate metal or fixed charge, and the layer was put at the interface by hand. The potentials have no explicit long-range electrostatics. PET-MAD's energies favour large dipoles more than r²SCAN's do, so it probably exaggerates differences between layers. The slab's free faces can set its gap. The melt's height is fixed by an assumed volume for each oxide, which the added thickness mostly repeats.", "note": "This is one small glass. Its step scatters from glass to glass by 0.6 to 1.2 V, depending on the layer, so only the mean of many is a prediction. A state's shares are as the DFT code divides it among the atoms, and another division would give other shares.", "zero_of_the_shifts": "The blank only adds HfO₂ to HfO₂, which should shift nothing, yet its vacuum step lies 0.26 ± 0.05 V from that of the stack with no layer, for an unknown cause. So the zero of these shifts is unsure by about that much, and those from the blank were mostly more negative than the measured ones.", "threshold_shift_of_all_cells_V": {"mean": 0.017, "standard_error": 0.077, "cells": 126, "mean_from_the_stack_with_no_layer": 0.277}, "r2SCAN": {"vacuum_step_hafnia_less_silica_eV": -1.59, "slab_gap_eV": 4.367, "highest_filled_state_shares": {"Si": 0.01, "O": 0.95, "Hf": 0.02, "Ge": 0.02, "Al": 0.0}, "lowest_empty_state_shares": {"Si": 0.01, "O": 0.47, "Hf": 0.46, "Ge": 0.06, "Al": 0.01}, "threshold_shift_V": -0.243, "largest_force_left_eV_per_angstrom": 0.093, "dopants": {"Al": {"effective_coordination_number": 4.62, "oxygen_bond_angstrom": 1.825, "share_of_its_oxygens_on_Si": 0.0, "share_of_its_oxygens_on_Hf": 1.0}, "Ge": {"effective_coordination_number": 4.12, "oxygen_bond_angstrom": 1.765, "share_of_its_oxygens_on_Si": 0.3, "share_of_its_oxygens_on_Hf": 0.45}}, "Si_O_Si_bridges": 44, "oxygens_on_one_Si": 8, "O_O_bonds": 0}, "structure_from_the_learned_potentials": {"cell_angstrom": [10.5, 10.5, 29.0], "elements": "Si O O O O Si O Si O O O O O O O O Si O O O O Si Si O Si Si Si Si O O O O O O O O O Si O O O Si Si O O O Si O Si Si Si Si O O Si O O O O O O O Si Si O O Si Si O Si O O Hf O O O Hf O O Hf O Hf Hf Hf O O O Hf Hf Hf O O O O O O O O O O O Hf O Hf Hf O O O Hf Hf O Hf O Hf O O O O O Hf Hf O O O O O Hf O O O O Hf Hf O Hf O O O O O O O Hf Hf Ge Ge O O O O Ge O O O O O Ge Al O O Al O Ge O O Ge O", "tags": "11111001100110100000000001110111011111111100100110011011011010110000000121211111112121121212121212212222112111111121222221222111221221112222122211111111111111111111111", "positions_angstrom": [[1.418, 9.601, 11.391], [5.69, 3.63, 10.874], [1.18, 4.738, 18.195], [1.645, 8.063, 11.024], [4.062, 0.048, 10.346], [8.188, 0.898, 6.821], [1.486, 5.811, 5.173], [3.917, 0.418, 11.884], [7.526, 4.599, 14.369], [5.612, 6.841, 7.169], [10.018, 4.666, 8.432], [8.136, 3.139, 9.892], [10.106, 4.151, 14.177], [2.063, 1.444, 7.793], [8.691, 8.998, 10.444], [3.98, 1.221, 5.844], [5.26, 0.381, 6.415], [0.76, 6.857, 7.488], [5.217, 0.581, 8.015], [10.128, 4.132, 5.925], [8.543, 2.496, 7.148], [6.962, 6.324, 7.968], [1.515, 7.2, 6.082], [6.756, 0.891, 6.009], [4.861, 9.972, 9.123], [2.056, 6.505, 11.127], [9.288, 2.155, 10.514], [8.923, 9.925, 11.764], [9.312, 0.175, 5.847], [4.116, 4.434, 12.884], [7.863, 4.897, 11.716], [3.694, 6.398, 11.228], [3.102, 7.544, 6.295], [1.421, 5.933, 12.537], [3.606, 6.927, 13.779], [2.564, 10.185, 12.412], [6.252, 9.414, 9.733], [10.366, 2.75, 13.309], [1.535, 10.422, 10.009], [10.291, 1.647, 9.319], [6.707, 5.444, 9.334], [4.884, 3.194, 12.208], [1.259, 4.335, 5.886], [4.125, 8.691, 8.43], [1.525, 5.729, 9.803], [7.865, 5.227, 7.102], [2.407, 1.551, 6.162], [8.547, 3.056, 16.389], [8.7, 3.591, 14.854], [0.943, 5.465, 8.309], [9.067, 4.085, 7.181], [7.728, 9.15, 9.144], [8.522, 0.919, 11.257], [0.387, 9.993, 7.712], [7.447, 5.636, 13.086], [0.018, 0.061, 15.227], [1.448, 0.438, 5.466], [5.964, 6.243, 12.817], [3.791, 2.034, 11.932], [7.754, 7.709, 8.4], [10.116, 2.887, 11.714], [8.077, 10.421, 8.167], [7.104, 4.294, 10.415], [4.37, 6.029, 12.675], [0.643, 8.482, 5.529], [5.111, 9.277, 6.09], [0.287, 9.986, 6.088], [4.492, 8.036, 6.973], [2.027, 2.975, 5.428], [0.948, 0.635, 8.713], [1.867, 4.512, 7.389], [1.221, 1.998, 13.614], [8.463, 9.79, 22.289], [2.106, 9.728, 16.239], [4.582, 9.784, 23.775], [8.609, 4.946, 18.809], [2.3, 2.948, 18.261], [6.122, 6.335, 20.118], [6.562, 7.959, 15.019], [2.611, 6.13, 17.418], [8.494, 1.443, 18.279], [4.711, 7.944, 19.727], [0.628, 1.029, 23.386], [2.169, 9.738, 18.325], [7.348, 1.042, 22.006], [8.72, 9.797, 20.048], [3.654, 4.462, 18.011], [5.88, 1.036, 23.399], [7.468, 3.138, 18.604], [3.22, 6.275, 22.295], [3.184, 7.956, 18.326], [1.773, 9.777, 23.813], [3.561, 6.214, 20.158], [4.582, 6.278, 23.777], [5.816, 1.544, 17.855], [1.775, 6.274, 23.814], [1.745, 2.399, 16.443], [7.028, 6.29, 23.827], [1.777, 2.775, 23.813], [8.397, 7.578, 18.964], [4.632, 4.534, 21.812], [0.63, 8.027, 23.39], [4.628, 1.032, 21.814], [0.629, 4.527, 23.389], [2.046, 1.032, 15.149], [3.52, 2.829, 20.103], [4.585, 2.786, 23.768], [4.291, 6.576, 16.343], [9.121, 0.939, 16.404], [10.229, 8.113, 19.607], [1.03, 8.132, 14.322], [4.759, 1.059, 19.67], [5.976, 2.588, 13.264], [10.334, 4.488, 19.699], [9.875, 1.041, 21.802], [6.043, 2.819, 19.968], [9.88, 8.035, 21.806], [4.632, 8.026, 21.817], [9.832, 9.79, 23.76], [5.879, 4.537, 23.401], [8.466, 6.29, 22.295], [0.789, 2.598, 19.582], [7.35, 8.038, 22.009], [7.028, 2.788, 23.821], [7.025, 9.788, 23.818], [0.342, 6.361, 20.094], [4.86, 4.601, 19.702], [8.813, 2.841, 20.211], [2.102, 1.027, 21.998], [9.834, 6.285, 23.768], [7.657, 9.93, 17.205], [8.464, 2.791, 22.29], [3.218, 9.778, 22.296], [5.968, 9.729, 19.509], [9.956, 1.016, 19.623], [0.623, 8.197, 17.625], [9.877, 4.538, 21.806], [2.106, 8.025, 22.005], [7.35, 4.544, 22.011], [2.102, 4.526, 22.0], [0.838, 9.811, 19.865], [9.836, 2.786, 23.762], [5.881, 8.034, 23.404], [3.218, 2.778, 22.291], [5.511, 1.122, 14.071], [1.89, 6.632, 14.112], [6.205, 7.624, 17.964], [8.493, 6.827, 13.367], [6.779, 0.78, 15.255], [5.192, 10.456, 12.79], [6.093, 0.205, 16.796], [0.004, 9.874, 12.097], [1.737, 5.883, 15.67], [4.025, 1.24, 14.948], [8.136, 9.53, 13.135], [0.127, 0.487, 17.735], [0.471, 8.872, 15.844], [7.498, 9.14, 18.834], [6.268, 4.75, 18.144], [9.011, 2.08, 14.139], [7.23, 6.192, 18.709], [9.221, 8.35, 15.717], [8.167, 8.234, 14.339], [3.548, 9.754, 20.149], [4.864, 9.499, 16.583], [5.447, 7.82, 16.35], [3.191, 1.001, 18.315]]}, "structure_after_r2SCAN": {"cell_angstrom": [10.5, 10.5, 29.0], "elements": "Si O O O O Si O Si O O O O O O O O Si O O O O Si Si O Si Si Si Si O O O O O O O O O Si O O O Si Si O O O Si O Si Si Si Si O O Si O O O O O O O Si Si O O Si Si O Si O O Hf O O O Hf O O Hf O Hf Hf Hf O O O Hf Hf Hf O O O O O O O O O O O Hf O Hf Hf O O O Hf Hf O Hf O Hf O O O O O Hf Hf O O O O O Hf O O O O Hf Hf O Hf O O O O O O O Hf Hf Ge Ge O O O O Ge O O O O O Ge Al O O Al O Ge O O Ge O", "tags": "11111001100110100000000001110111011111111100100110011011011010110000000121211111112121121212121212212222112111111121222221222111221221112222122211111111111111111111111", "positions_angstrom": [[1.397, 9.667, 11.415], [5.635, 3.655, 10.725], [1.17, 4.985, 18.014], [1.628, 8.132, 11.042], [4.047, 0.03, 10.344], [8.188, 0.898, 6.821], [1.486, 5.811, 5.173], [3.898, 0.485, 11.856], [7.485, 4.772, 14.263], [5.612, 6.841, 7.169], [10.018, 4.666, 8.432], [8.097, 3.167, 9.789], [10.073, 4.367, 13.978], [2.063, 1.444, 7.793], [8.711, 9.05, 10.419], [3.98, 1.221, 5.844], [5.26, 0.381, 6.415], [0.76, 6.857, 7.488], [5.217, 0.581, 8.015], [10.128, 4.132, 5.925], [8.543, 2.496, 7.148], [6.962, 6.324, 7.968], [1.515, 7.2, 6.082], [6.756, 0.891, 6.009], [4.861, 9.972, 9.123], [2.042, 6.575, 11.08], [9.273, 2.217, 10.414], [8.912, 10.017, 11.711], [9.312, 0.175, 5.847], [4.114, 4.531, 12.758], [7.829, 4.907, 11.643], [3.679, 6.484, 11.106], [3.102, 7.544, 6.295], [1.439, 5.979, 12.487], [3.628, 7.028, 13.652], [2.536, 10.294, 12.424], [6.252, 9.414, 9.734], [10.354, 2.95, 13.147], [1.53, 10.47, 10.024], [10.278, 1.664, 9.25], [6.669, 5.479, 9.314], [4.853, 3.277, 12.08], [1.259, 4.335, 5.886], [4.125, 8.691, 8.43], [1.502, 5.768, 9.791], [7.865, 5.227, 7.102], [2.407, 1.551, 6.162], [8.582, 3.292, 16.236], [8.697, 3.795, 14.695], [0.943, 5.465, 8.309], [9.067, 4.085, 7.181], [7.725, 9.153, 9.136], [8.519, 1.005, 11.196], [0.387, 9.993, 7.712], [7.427, 5.764, 12.946], [-0.005, 0.216, 15.051], [1.448, 0.438, 5.466], [5.958, 6.37, 12.632], [3.769, 2.102, 11.842], [7.754, 7.709, 8.4], [10.104, 3.025, 11.554], [8.077, 10.421, 8.167], [7.073, 4.304, 10.345], [4.372, 6.126, 12.542], [0.643, 8.482, 5.529], [5.111, 9.277, 6.09], [0.287, 9.986, 6.088], [4.492, 8.036, 6.973], [2.027, 2.975, 5.428], [0.948, 0.635, 8.713], [1.867, 4.512, 7.389], [1.213, 2.21, 13.462], [8.473, 10.073, 22.079], [2.119, 9.957, 16.055], [4.592, 10.066, 23.566], [8.612, 5.214, 18.619], [2.292, 3.212, 18.045], [6.116, 6.591, 19.921], [6.588, 8.02, 14.887], [2.582, 6.414, 17.312], [8.506, 1.682, 18.092], [4.726, 8.223, 19.526], [0.638, 1.312, 23.176], [2.174, 10.03, 18.136], [7.358, 1.324, 21.796], [8.73, 10.061, 19.859], [3.644, 4.718, 17.813], [5.89, 1.319, 23.19], [7.484, 3.39, 18.401], [3.23, 6.557, 22.085], [3.206, 8.268, 18.151], [1.783, 10.059, 23.604], [3.55, 6.488, 19.922], [4.592, 6.561, 23.567], [5.845, 1.781, 17.675], [1.785, 6.556, 23.604], [1.674, 2.609, 16.261], [7.038, 6.573, 23.618], [1.788, 3.058, 23.603], [8.402, 7.818, 18.836], [4.642, 4.817, 21.602], [0.641, 8.31, 23.181], [4.639, 1.314, 21.604], [0.64, 4.809, 23.18], [2.053, 1.246, 14.98], [3.524, 3.1, 19.896], [4.596, 3.069, 23.559], [4.238, 6.848, 16.212], [9.152, 1.172, 16.224], [10.25, 8.365, 19.418], [1.107, 8.29, 14.176], [4.763, 1.341, 19.466], [5.99, 2.714, 13.104], [10.335, 4.746, 19.497], [9.885, 1.324, 21.592], [6.052, 3.092, 19.767], [9.89, 8.318, 21.597], [4.643, 8.309, 21.607], [9.843, 10.073, 23.55], [5.889, 4.819, 23.192], [8.476, 6.573, 22.085], [0.794, 2.847, 19.372], [7.361, 8.321, 21.8], [7.038, 3.07, 23.612], [7.035, 10.07, 23.609], [0.369, 6.618, 19.893], [4.862, 4.861, 19.485], [8.826, 3.113, 20.005], [2.112, 1.309, 21.788], [9.844, 6.567, 23.558], [7.725, 10.128, 17.029], [8.474, 3.074, 22.081], [3.228, 10.06, 22.087], [5.993, 10.001, 19.3], [9.971, 1.273, 19.429], [0.67, 8.395, 17.45], [9.887, 4.821, 21.596], [2.116, 8.308, 21.795], [7.36, 4.826, 21.801], [2.112, 4.809, 21.79], [0.853, 10.064, 19.69], [9.846, 3.069, 23.552], [5.891, 8.316, 23.194], [3.228, 3.061, 22.082], [5.519, 1.295, 13.976], [1.918, 6.758, 14.014], [6.217, 7.884, 17.793], [8.483, 6.955, 13.185], [6.818, 1.018, 15.133], [5.169, 10.558, 12.776], [6.157, 0.412, 16.666], [-0.021, 9.964, 12.09], [1.733, 6.04, 15.572], [4.024, 1.504, 14.823], [8.086, 9.658, 13.061], [0.148, 0.694, 17.562], [0.495, 9.051, 15.663], [7.522, 9.377, 18.667], [6.275, 5.006, 17.942], [9.017, 2.277, 14.0], [7.233, 6.443, 18.517], [9.278, 8.42, 15.556], [8.182, 8.332, 14.217], [3.568, 10.049, 19.949], [4.914, 9.741, 16.365], [5.44, 8.04, 16.184], [3.212, 1.278, 18.1]]}, "run_times": ["melt and quench of 2 cells with the learned potential PET-MAD, 64 runs (167 atoms): 1,915 to 5,042 s each on 4 vCPUs (AMD EPYC, Intel Xeon).", "r²SCAN relaxation, 128 runs (167 atoms): 102 to 1,306 s each on 16 vCPUs (AMD EPYC, Intel Xeon).", "HSE06 single point, 4 runs (167 atoms): 376 to 426 s each on 16 vCPUs (AMD EPYC)."]}